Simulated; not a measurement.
{"layers_of": "acac", "formula": "C5H7O2", "series": "Only the coverage changes.", "abbreviations": {"acac": "acetylacetonate, C5H7O2"}, "face": "IrAl(110)", "about": "Part of a network of reactions for the thermal atomic layer deposition of IrAl on itself. The slab was cut from the crystal at rev-vdW-DF2's lattice (a = 3.006 Å), and is 6.5 Å thick, with its lowest 50% of atoms held and Al and Ir outermost. In rev-vdW-DF2 it had the lowest surface energy, by only 1 to 3%, of 8 endings of 5 low-index faces that aren't polar, each in its smallest cell, at chemical potentials midway between those of the film's equilibria with its two neighbouring solids. In rev-vdW-DF2's tests of this slab with Cl, CO and an adatom, a finer k-mesh than the energies' moved an energy of adsorption by up to 0.04 eV (2.2%), a wider cell (where the site was the same) by 0.02 eV (1.0%), and more held layers by 0.08 eV (4.1%), where the percentages are of those energies' mean size.", "method": "Plane-wave PAW DFT in our DFT code. rev-vdW-DF2 made the structures and vibrations, from starts that learned potentials proposed, and r²SCAN+rVV10, optB88-vdW and RPBE are single points on those structures. optB88-vdW is close kin to rev-vdW-DF2, so their agreement shows little. RPBE has no dispersion, so it binds large fragments too weakly, to the slab and to each other. A star marks what is adsorbed. Energies are electronic, with no zero-point energy unless they say so. PET-MAD ran with D3 dispersion. The slab is Al32Ir32, with its lowest 32 atoms held, in a cell of 1.02 nm² by 27.5 Å, with a dipole correction. Its k-mesh is 2×2 shifted for structures and 3×3 for energies, which are extrapolated from a Gaussian smearing of 0.2 eV. Each energy had a search for lower electronic states. rev-vdW-DF2's also tested for a magnet, and the other methods have spin only where it found one. Each layer is the lowest that was found with every copy whole and touching the slab, and with no atom of the slab over about 1.8 Å from its site. It has to repeat with the cell, so an order that doesn't fit is missed. Copies may not come within bonding distance, of about 1.25 single bonds, except by metal, Si or B atoms, or as bare P. Nothing here tests a layer against breaking up, or against a compound of the film. The cell holds only a few copies, and some counts can't pack evenly in it. So where the binding jumps, and by how much, depends on the cell as well as on the ligand. ", "known_errors": ["Against 9 binding energies of H, O and small molecules on Ru, Rh and Ir, derived from measurements, the mean absolute error was 0.33 eV (29% of the mean size) in rev-vdW-DF2, 0.49 (43%) in r²SCAN+rVV10, 0.33 (29%) in optB88-vdW and 0.29 (25%) in RPBE. In rev-vdW-DF2, all of them were too strong. RPBE's error is mostly that of NH₃ and two alkanes, which it binds too weakly or not at all. In rev-vdW-DF2, 7 differences between them of over 0.2 eV (0.61 on average) were 25% off, and 100% had the right sign. So rev-vdW-DF2 missed our pass mark (0.2 eV and 25%, with differences under 50% off and 85% right in sign). Trends between faces are barely tested. No measured case had a halogen, a precursor or a large ligand, or was on Mo or a compound.", "Against the 7 densest layers seen in vacuum on Ru and Rh, the mean absolute error was 0.10 of a layer (17% of the mean size) in rev-vdW-DF2, 0.14 (23%) in r²SCAN+rVV10, 0.10 (17%) in optB88-vdW and 0.08 (14%) in RPBE. Ours end where one more molecule binds by under 30 kT, partly at assumed temperatures, and Cl's and Br's were 56% and 31% too dense in rev-vdW-DF2, though slow sticking may limit the measured ones. Against 2 measured falls of binding with coverage on Ru, the mean absolute error was 0.18 eV (41% of the mean size) in rev-vdW-DF2, 0.15 (34%) in r²SCAN+rVV10, 0.18 (40%) in optB88-vdW and 0.07 (16%) in RPBE. So rev-vdW-DF2 met our pass mark (20% in the layers, and 0.2 eV and 50% in the falls). No measured case was of a large ligand, or on Mo or a compound.", "For 42 random fragments and faces, a search twice as long from another seed differed by 0.010 eV a copy on average over 216 counts (4% of their mean change with coverage), and 0.24 at worst, where no atom of the slab had moved by over 0.8 Å. Where one had, it was 0.037 eV a copy on average over 69 counts (11% of their mean change with coverage), and 0.23 at worst.", "In 54 random cases with no spin in the narrower cells, VASP's r²SCAN+rVV10 gave the changes in a copy's mean energy with coverage within 0.011 eV of this program's on average (2.4% of their mean size), and 0.05 eV at worst."], "search": "At each count the learned potential PET-MAD began 80 to 112 relaxations, of ordered and random arrangements and of changes to the lowest. Another learned potential also ranked the lowest, with short anneals. DFT relaxed up to 4 of each count, and a lower one may exist.", "reaction": "5 CH4(g) + 2 H2O(g) → acac* + 8.5 H2(g)", "how_to_read": "A further copy's energy is the mean for those added since the row before. Structures have z from the clean slab's highest atom, and leave out H. Distances between copies leave out H.", "clean_face_in_rev-vdW-DF2": {"sides_Å": [[10.41, 0.0], [-3.47, 9.82]], "repeats_of_its_smallest_cell": 8, "work_function_eV": 5.22, "highest_atoms_Å": "Al 6.94 6.14 -2.25; Al 1.74 6.14 -2.25; Al 5.21 3.68 -2.25; Al 8.68 1.23 -2.25; Al 0.00 3.68 -2.25; Al 3.47 1.23 -2.25; Al 3.47 8.59 -2.25; Al -1.74 8.59 -2.25; Ir 4.34 6.14 -2.33; Ir -0.87 6.14 -2.33; Ir 2.60 3.68 -2.33; Ir 6.08 1.23 -2.33; Ir 7.81 3.68 -2.33; Ir 0.87 1.23 -2.33; Ir 0.87 8.59 -2.33; Ir 6.08 8.59 -2.33; Al 5.21 7.36 0.00; Al 0.00 7.36 0.00; Al 3.47 4.91 0.00; Al 6.94 2.45 0.00; Al -1.73 4.91 0.00; Al 1.74 2.45 0.00; Al 5.21 0.00 0.00; Al 0.00 0.00 0.00; Ir 6.08 4.91 -0.25; Ir 0.87 4.91 -0.25; Ir 4.34 2.45 -0.24; Ir 7.81 0.00 -0.24; Ir -0.87 2.45 -0.24; Ir 2.60 0.00 -0.24; Ir 2.60 7.36 -0.25; Ir -2.60 7.36 -0.25"}, "layers": [{"copies": 1, "per_nm²": 1.0, "each_further_copy_eV": {"rev-vdW-DF2": 3.87, "r²SCAN+rVV10": 4.37, "optB88-vdW": 3.75, "RPBE": 6.31, "range": "2.56 eV, 56% of their mean size (0.62 eV without RPBE)", "signs": "agree"}, "in_rev-vdW-DF2": {"copies_by_their_bonds": {"C to 1 Ir (×2); O to 1 Al; O to 1 Al and 1 Ir": 1}, "bonds_to_the_slab_Å": {"C–Ir": "2.16 to 2.24", "O–Al": "1.87 to 1.94", "O–Ir": "2.24"}, "mean_bader_charge_e": -1.3, "work_function_eV": 4.31, "largest_move_of_a_slab_atom_Å": 0.32, "structure_Å": "C -0.24 0.88 3.11; C 0.31 1.99 2.27; O 1.60 1.97 2.03; C -0.46 3.15 1.97; C 0.27 4.46 1.85; C 1.15 4.91 2.99; O -0.55 5.46 1.35"}}, {"copies": 2, "per_nm²": 2.0, "each_further_copy_eV": {"rev-vdW-DF2": 3.81, "r²SCAN+rVV10": 4.48, "optB88-vdW": 3.54, "RPBE": 6.63, "range": "3.09 eV, 67% of their mean size (0.94 eV without RPBE)", "signs": "agree"}, "mean_of_all_copies_eV": {"rev-vdW-DF2": 3.84, "r²SCAN+rVV10": 4.42, "optB88-vdW": 3.65, "RPBE": 6.47}, "in_rev-vdW-DF2": {"copies_by_their_bonds": {"C to 1 Ir (×3); O to 1 Al; O to 2 Al": 2}, "bonds_to_the_slab_Å": {"C–Ir": "2.12 to 2.43", "O–Al": "1.83 to 2.00"}, "to_the_nearest_other_copy_Å": "3.41", "mean_bader_charge_e": -1.77, "work_function_eV": 4.37, "largest_move_of_a_slab_atom_Å": 0.3, "structure_Å": "C 6.17 5.35 2.86; C 5.35 4.90 1.66; O 4.29 5.91 1.41; C 4.64 3.58 1.87; C 5.36 2.36 2.12; C 4.74 1.32 3.02; O 6.69 2.29 2.02; C 0.97 5.35 2.86; C 0.14 4.90 1.66; O -0.92 5.91 1.41; C -0.57 3.58 1.87; C 0.15 2.36 2.12; C -0.47 1.32 3.02; O 1.48 2.29 2.02"}}, {"copies": 3, "per_nm²": 2.9, "mean_of_all_copies_eV": {"rev-vdW-DF2": 3.93, "r²SCAN+rVV10": 4.47, "optB88-vdW": 3.66, "RPBE": 6.51}, "in_rev-vdW-DF2": {"copies_by_their_bonds": {"O to 1 Al (×2)": 1, "C to 1 Ir (×3); O to 1 Al; O to 2 Al and 1 Ir": 1, "C to 1 Al and 1 Ir; C to 1 Ir (×2); O to 1 Al; O to 2 Al": 1}, "bonds_to_the_slab_Å": {"C–Al": "2.54", "C–Ir": "2.11 to 2.36", "O–Al": "1.83 to 2.01", "O–Ir": "2.32"}, "to_the_nearest_other_copy_Å": "2.82 to 3.11", "mean_bader_charge_e": -1.53, "work_function_eV": 3.43, "largest_move_of_a_slab_atom_Å": 1.31, "structure_Å": "C -1.24 8.64 5.14; C -0.42 8.26 3.95; O -1.08 7.84 2.93; C 0.98 8.38 3.97; C 1.82 8.09 2.90; C 3.29 8.16 3.05; O 1.37 7.73 1.71; C -0.64 0.95 2.88; C 0.02 2.00 2.01; O 1.37 1.91 1.96; C -0.59 3.29 1.87; C 0.28 4.50 1.79; C 1.07 4.79 3.04; O -0.52 5.60 1.32; C 4.42 1.93 2.86; C 5.18 2.34 1.62; O 6.18 1.25 1.28; C 5.99 3.60 1.81; C 5.39 4.89 2.07; C 6.14 5.83 2.99; O 4.03 5.03 2.13"}}, {"copies": 4, "per_nm²": 3.9, "mean_of_all_copies_eV": {"rev-vdW-DF2": 4.63, "r²SCAN+rVV10": 5.16, "optB88-vdW": 4.33, "RPBE": 7.23}, "in_rev-vdW-DF2": {"copies_by_their_bonds": {"C to 1 Ir (×2); O to 1 Al; O to 1 Ir": 2, "O to 1 Al (×2)": 2}, "bonds_to_the_slab_Å": {"C–Ir": "2.16 to 2.20", "O–Al": "1.83 to 1.93", "O–Ir": "2.14"}, "to_the_nearest_other_copy_Å": "2.62 to 2.72", "mean_bader_charge_e": -1.0, "work_function_eV": 2.85, "largest_move_of_a_slab_atom_Å": 0.44, "structure_Å": "C -0.80 1.08 2.84; C -0.13 2.07 1.91; O 1.23 2.04 1.87; C -0.80 3.39 1.99; C 0.15 4.35 2.54; C 0.21 4.52 4.03; O 1.07 4.86 1.87; C -2.53 5.98 2.84; C -1.87 6.98 1.91; O -0.50 6.95 1.87; C -2.53 8.30 1.99; C -1.58 9.26 2.54; C -1.52 9.43 4.03; O -0.66 9.77 1.87; C 3.58 3.42 3.49; C 3.91 4.81 3.05; O 3.79 5.09 1.82; C 4.35 5.80 3.94; C 4.79 7.08 3.55; C 5.14 8.06 4.65; O 4.96 7.51 2.35; C 5.32 -1.50 3.49; C 5.64 -0.11 3.05; O 5.52 0.17 1.82; C 6.08 0.89 3.94; C 6.52 2.17 3.55; C 6.88 3.14 4.65; O 6.69 2.59 2.35"}}, {"copies": 5, "per_nm²": 4.9, "each_further_copy_eV": {"rev-vdW-DF2": 5.87, "r²SCAN+rVV10": 6.47, "optB88-vdW": 5.48, "RPBE": 8.33, "range": "2.85 eV, 44% of their mean size (0.99 eV without RPBE)", "signs": "agree"}, "mean_of_all_copies_eV": {"rev-vdW-DF2": 4.88, "r²SCAN+rVV10": 5.43, "optB88-vdW": 4.56, "RPBE": 7.45}, "in_rev-vdW-DF2": {"copies_by_their_bonds": {"O to 1 Al": 2, "O to 1 Al; O to 2 Al": 1, "C to 1 Ir; H to 1 Ir; O to 1 Al; O to 1 Ir": 1, "C to 1 Ir (×2); O to 1 Al (×2)": 1}, "bonds_to_the_slab_Å": {"C–Ir": "2.12 to 2.40", "H–Ir": "1.87", "O–Al": "1.84 to 2.12", "O–Ir": "2.22"}, "to_the_nearest_other_copy_Å": "2.47 to 2.89", "mean_bader_charge_e": -0.9, "work_function_eV": 4.02, "largest_move_of_a_slab_atom_Å": 0.56, "structure_Å": "C 2.65 1.40 2.91; C 2.78 2.82 2.59; O 2.90 3.16 1.29; C 2.74 3.81 3.55; C 2.76 5.19 3.29; C 2.40 6.12 4.40; O 3.07 5.70 2.15; C -2.06 7.62 2.82; C -0.65 7.90 3.14; O 0.23 7.71 2.18; C -0.25 8.32 4.39; C -1.12 8.53 5.53; C -0.47 9.21 6.73; O -2.33 8.25 5.59; C -0.59 1.09 4.20; C -0.39 1.30 2.73; O -0.22 0.24 2.03; C -0.34 2.56 2.10; C -0.16 3.87 2.65; C -0.51 4.22 4.07; O 0.39 4.80 1.97; C 3.79 8.89 2.92; C 2.72 9.81 3.35; O 1.86 10.13 2.42; C 2.76 10.25 4.67; C 2.05 11.28 5.37; C 2.48 11.51 6.81; O 1.17 12.01 4.88; C 5.81 6.16 4.11; C 5.66 6.19 2.62; O 5.61 7.26 1.98; C 5.65 4.89 1.95; C 6.91 4.17 1.83; C 6.90 2.86 2.58; O 8.12 4.79 1.83"}}], "denser_layers": "With 6 copies PET-MAD's relaxations left no such layer: two copies came within bonding distance (20 starts); one of the slab's atoms left its site (5 starts); a copy rose out of contact with the slab (4 starts); a copy broke up (3 starts). DFT didn't try that count. So the last row is where the search ended, and a real layer may saturate before or after it.", "unevenness": "In rev-vdW-DF2 these counts lie above patches of a thinner and a denser layer: 4 (0.42 eV a cell). Either the copies gather into islands, or the denser layer rebuilds the face, or the cell or the search missed a lower arrangement.", "whether_the_methods_agree_on_further_copies": {"margin_eV": 0.05, "on_each_member's_sign": {"agree": 3, "disagree": 0}, "on_each_pair's_order": {"agree": 2, "disagree": 1}}, "doubts": ["Some of these results are doubtful; see the notes after them."], "notes_on_the_results": {"doubts": ["With 3 in the cell, atoms of the slab move by up to 1.3 Å, which the listed structures don't show. So those energies include a lifting of atoms or a rebuilding of the face, which wasn't searched for itself. They can lie several eV a cell above the lowest, so no further copy's energy is listed between such a row and the next."]}, "run_times": ["a search for a fragment's layers with the learned potential PET-MAD (176 atoms): 3,203 s on 16 vCPUs (Intel Xeon).", "anneals by molecular dynamics, and relaxations with a learned potential, and not DFT, 5 runs (78 to 134 atoms): 96 to 119 s each on one shared H100.", "relaxations with a learned potential, and not DFT, 5 runs (78 to 134 atoms): 2 to 3 s each on one shared H100.", "rev-vdW-DF2 relaxation of a slab in our DFT code, 19 runs (64 to 134 atoms): 18 to 1,072 s each on 16 vCPUs (AMD EPYC, Intel Xeon).", "rev-vdW-DF2 single point on a slab in our DFT code, with a search for lower electronic states, 7 runs (64 to 134 atoms): 29 to 476 s each on 16 vCPUs (AMD EPYC, Intel Xeon).", "r²SCAN+rVV10 single point on a slab in our DFT code, with a search for lower electronic states, 6 runs (64 to 134 atoms): 106 to 666 s each on 16 vCPUs (AMD EPYC, Intel Xeon).", "optB88-vdW single point on a slab in our DFT code, with a search for lower electronic states, 6 runs (64 to 134 atoms): 39 to 84 s each on 16 vCPUs (AMD EPYC, Intel Xeon).", "RPBE single point on a slab in our DFT code, with a search for lower electronic states, 6 runs (64 to 134 atoms): 27 to 77 s each on 16 vCPUs (AMD EPYC, Intel Xeon)."]}